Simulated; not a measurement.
{"formula": "C7H13N3O3", "space_group": "P2_1", "property": "Bader charges", "method": {"name": "r²SCAN+rVV10, with Bader's analysis of the density", "program": "our DFT code", "known_error": "In our tests on over 100 crystals, our DFT code's and VASP's mean charges of an element differed by 0.01 e in the median, and by about 0.3 e at most, in perchlorates, where our DFT code's match a calculation with all the electrons."}, "notes": ["Sites are numbered by element in the order of the structure's list, and are given only where an element's atoms differ by 0.05 e or more.", "A Bader charge is not an oxidation state: in a salt it's usually smaller, and in an alloy it also counts how the atoms share the space.", "Our own script averages the atoms' charges, and gives any maximum of the density on a bond between two like atoms of a non-metal or metalloid to those atoms.", "The remaining notes are on the crystal's structure and ground state.", "In a crystal of molecules, the gap in r²SCAN+rVV10 was typically 35 to 45% narrower than by G₀W₀ in our tests."], "values": {"mean_charges_e": {"C": 0.76, "H": 0.19, "O": -1.27, "N": -1.34}, "charges_of_unlike_sites_e": {"C1": -0.02, "C2": 0.4, "C3": 0.36, "C4": 1.54, "C5": 1.5, "C6": 1.57, "C7": -0.06, "H1": 0.02, "H2": 0.53, "H3": 0.03, "H4": 0.09, "H5": 0.04, "H6": 0.05, "H7": 0.04, "H8": 0.1, "H9": 0.5, "H10": 0.07, "H11": 0.51, "H12": 0.49, "H13": 0.07}, "mean_basin_volumes_Å3": {"C": 7.2, "H": 5.3, "O": 17.1, "N": 14.8}}, "structure": {"cell": {"a": 7.97, "b": 5.016, "c": 10.943, "beta": 96.65}, "sites": [["C", "2a", 0.0437, 0, 0.1448], ["C", "2a", 0.1148, 0.5505, 0.7929], ["C", "2a", 0.2453, 0.1248, 0.5347], ["C", "2a", 0.2497, 0.3483, 0.629], ["C", "2a", 0.2723, 0.4034, 0.36], ["C", "2a", 0.2722, 0.5246, 0.8868], ["C", "2a", 0.3671, 0.4785, 0.2544], ["H", "2a", 0.0378, 0.8027, 0.1024], ["H", "2a", 0.0173, 0.2347, 0.6741], ["H", "2a", 0.0585, 0.1488, 0.0744], ["H", "2a", 0.1143, 0.0693, 0.5051], ["H", "2a", 0.1553, 0.0056, 0.2126], ["H", "2a", 0.1113, 0.7525, 0.7543], ["H", "2a", 0.2793, 0.4878, 0.1704], ["H", "2a", 0.3079, -0.0501, 0.5789], ["H", "2a", 0.2935, 0.9331, 0.9057], ["H", "2a", 0.4203, 0.6781, 0.2707], ["H", "2a", 0.4403, 0.1041, 0.4144], ["H", "2a", 0.4426, 0.7484, 0.9964], ["H", "2a", 0.4683, 0.3392, 0.2418], ["O", "2a", 0.1429, 0.5231, 0.3823], ["O", "2a", 0.331, 0.3022, 0.9171], ["O", "2a", 0.3693, 0.5063, 0.647], ["N", "2a", 0.1197, 0.357, 0.6955], ["N", "2a", 0.3319, 0.1992, 0.4312], ["N", "2a", 0.3335, 0.7505, 0.9373]], "relaxed_in": "r²SCAN+rVV10", "starting_structure": "a measured one from the Crystallography Open Database"}, "ground_state": {"method": "r²SCAN+rVV10", "program": "our DFT code", "energy_above_hull_meV_per_atom": 102, "magnetic_order": "none"}, "notes_on_the_results": {"notes": ["The remaining notes are on the crystal's structure and ground state.", "Its volume ends 6% smaller than in the measured structure from which it began. The calculation leaves out thermal and zero-point expansion."]}, "run_times": {"this_property": ["Our DFT code, r²SCAN+rVV10 single point with Bader charges (52 atoms, 96 k-points): 35 s on 16 vCPUs (Intel Xeon)."]}}